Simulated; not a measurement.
{"formula": "CsPuIrO6", "space_group": "C2/m", "property": "relaxed structure and formation energy", "method": {"name": "r²SCAN", "program": "dft", "known_error": "On compounds of Pa to Cm in our tests, with or without rVV10, it missed over 50 measured formation enthalpies by 0.07 to 0.08 eV per atom and 147 volumes by 2.2% on average."}, "notes": ["A learned potential took the relaxation's first steps, and DFT finished it. No distortion of lower symmetry was looked for, except any that an order of spins or orbitals brings, so the crystal may be unstable against one.", "The values with spin–orbit coupling rest on a further run, with no atom moved and the spins started along c. All the others leave it out. With Pa to Cm we haven't tested the coupling's effect on the formation energy against measurement, and it can differ much between functionals and between programs.", "The hull is built from a list of measured and predicted phases of these elements, in the same method. Most of those were relaxed by a learned potential and then loosely by DFT, which in a few left the potential's cell as it was.", "In our tests the cohesive energies of 22 transition metals missed by 0.4 eV per atom on average, and a compound carries its elements' errors in proportion.", "In our tests the cohesive energies of Th to Cm missed by up to 1 eV per atom.", "The density takes Pu's mass number as 244.", "The states at the Fermi level are averaged over about 0.1 eV.", "A label such as Pu1 counts that element's sites, in the structure's order.", "Our list of phases has no other structure of this formula, so none was compared.", "A partly filled 5f shell has several states in r²SCAN, and a calculation can end in one that is up to 0.1 eV per atom above the lowest, with another gap and another ranking of the magnetic orders. An order of the 5f electrons can distort a crystal far more here than it really does: in our tests it strained a cubic one by 3.5%.", "The moments on plutonium are the spins alone, without the orbital moment, which opposes the spin and is usually as large or larger. The real moments on plutonium, and their order, may be quite different, or they may vanish.", "Plutonium has no stable isotope, so this crystal is radioactive.", "Without a U, r²SCAN can turn an insulating oxide or halide with moments into a metal.", "The magnetic orders were compared without spin–orbit coupling, which is strong on Ir, and can change which is lowest.", "r²SCAN can give a metal moments that are too large, or that the real one lacks, and can choose the wrong order."], "caution": "Some of these results are doubtful; see the notes after them.", "values": {"formation_energy_eV_per_atom": -1.882, "energy_above_hull_meV_per_atom": 47, "cohesive_energy_eV_per_atom": 5.0, "band_gap_eV": 0.0, "states_at_fermi_level_per_eV_per_atom": 0.17, "unenhanced_sommerfeld_coefficient_mJ_per_K2_per_mol_of_atoms": 0.4, "density_g_per_cm3": 7.5, "volume_Å3_per_atom": 16.36, "magnetic_order": "ferrimagnetic", "kind_of_order_is_decided_in_this_method": true, "net_moment_μB_per_formula_unit": 0.83, "formation_energy_with_spin_orbit_eV_per_atom": -1.956, "band_gap_with_spin_orbit_eV": 0.0, "states_at_fermi_level_with_spin_orbit_per_eV_per_atom": 0.13, "dimensions_of_bonding": 3, "is_polar": false, "nearest_neighbours_Å": {"Ir–O": 1.88, "Pu–O": 1.97, "Cs–O": 3.26}, "neighbours": {"Cs": "12 O at 3.26 to 3.62 Å [6 more O at 3.97 to 4.03 Å]", "Pu1": "6 O (4 at 1.99 and 2 at 2.24 Å) [PuO₆ octahedron, uneven bonds]", "Pu2": "6 O (2 at 1.97 and 4 at 2.04 Å) [PuO₆ octahedron]", "Ir": "6 O (2 at 1.88 and 4 at 1.97 Å) [IrO₆ octahedron]", "O1": "2 Pu at 1.97 and 2.24 Å (136° apart) and 3 Cs (1 at 3.27 and 2 at 3.62 Å)", "O2": "2 Ir at 1.88 Å (145° apart) and 1 Cs at 3.26 Å", "O3 and O4": "1 Ir at 1.97 Å, 1 Pu at 1.99 to 2.04 Å and 2 Cs at 3.28 to 3.59 Å"}, "shortest_distances_of_other_pairs_Å": {"Ir–Ir": 3.59, "Pu–Ir": 3.72, "Pu–Pu": 3.9}, "lowest_mixture_of_other_formulas": [{"formula": "CsPuO4", "space_group": "P2_1/c", "share_of_atoms": 0.667, "formation_energy_eV_per_atom": -2.418, "structure_is_by_analogy": true}, {"formula": "IrO2", "space_group": "P4_2/mnm", "share_of_atoms": 0.333, "formation_energy_eV_per_atom": -0.949, "structure_is_from": "the Materials Project"}], "energy_above_that_mixture_meV_per_atom": 47}, "structure": {"cell": {"a": 13.022, "b": 7.185, "c": 7.809, "beta": 126.26}, "sites": [["Cs", "4i", 0.3866, 0, 0.6349], ["Pu", "2a", 0, 0, 0], ["Pu", "2c", 0, 0, 0.5], ["Ir", "4e", 0.25, 0.25, 0], ["O", "4i", 0.0751, 0, 0.3431], ["O", "4i", 0.3032, 0, 0.0487], ["O", "8j", 0.1218, 0.1997, 0.0524], ["O", "8j", 0.1247, 0.2031, 0.6945]], "relaxed_in": "r²SCAN", "before_relaxation": {"source": "a calculated one from the Alexandria database", "space_group": "Imma", "cell": {"a": 7.294, "b": 7.827, "c": 10.625}, "sites": [["Cs", "4e", 0, 0.25, 0.6166], ["Pu", "4a", 0, 0, 0], ["Ir", "4c", 0.25, 0.25, 0.25], ["O", "4e", 0, 0.25, 0.3082], ["O", "4e", 0, 0.25, 0.9261], ["O", "16j", 0.1977, 0.0693, 0.1238]]}}, "notes_on_the_results": {"notes": ["The crystal's relaxation began in space group Imma with 18 atoms in the primitive cell, and didn't keep that symmetry.", "Through its 6 O, each Pu shares corners with 2 Pu (Pu–O–Pu 136°) and 4 Ir. Through its 6 O, Ir shares corners with 4 Pu and 2 Ir (Ir–O–Ir 145°). That count leaves out Cs.", "The formation energy is relative to bcc Cs, distorted δ-Pu (not its usual form, antiferromagnetic in r²SCAN, unlike the real metal), fcc Ir and O₂ molecules.", "Relaxing the crystal in its magnetic order failed or led to another order, so its structure is not its own minimum.", "It has no gap, as the valence and conduction bands overlap, by at least 0.44 eV. r²SCAN puts the filled 5f levels of plutonium too high and the empty ones too low, which can close a gap, and then makes its magnetic order unreliable.", "With spin–orbit coupling it has no gap, as the valence and conduction bands, of both spins together, overlap by at least 0.09 eV. Without it there is none, as they overlap by at least 0.26 eV. The two overlaps come from different k-points, so a change in them needn't all be the coupling's."]}, "run_times": {"relaxation_and_ground_state": ["The learned potential PET-OMat, first guess at the structure, which DFT may not use (18 atoms): 8 s on 4 vCPUs (Intel Xeon).", "r²SCAN single point, 2 runs (18 atoms): 42 s (5×5×5 k-mesh, light settings) and 71 s (45 k-points, spin-polarised) on 4 vCPUs (Intel Xeon).", "r²SCAN single point, 32 runs (spin-polarised): from 14 s (18 atoms, 128 k-points, light settings) to 6.3 min (36 atoms, 64 k-points, light settings) on 16 vCPUs, summing to 65 min.", "r²SCAN relaxation, 6 runs (18 atoms, spin-polarised): from 2.5 min (336 k-points, 6 steps) to 8.0 min (336 k-points, 5 steps) on 16 vCPUs, summing to 25 min.", "r²SCAN single point with band energies, 2 runs (18 atoms, 336 k-points, spin-polarised): 3.0 min (bands at 27 k-points) and 5.3 min (bands at 226 k-points) on 16 vCPUs (Intel Xeon).", "r²SCAN single point with density of states (18 atoms, 4×4×4 k-mesh, 8×8×8 k-mesh for the density of states, spin-polarised): 99 s on 16 vCPUs (Intel Xeon).", "r²SCAN+SOC single point with density of states (18 atoms, 4×4×4 k-mesh, 8×8×8 k-mesh for the density of states): 9.8 min on 16 vCPUs (Intel Xeon).", "r²SCAN+SOC single point with band energies, 2 runs (18 atoms, 4×4×4 k-mesh): 3.9 min (bands at 19 k-points) and 8.2 min (with a search for the band edges over many further k-points) on 16 vCPUs.", "Together these used 32 vCPU-hours."]}}